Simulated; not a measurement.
{"formula": "Cd2SeS", "space_group": "P3m1", "property": "point defect", "of": {"defect": "S vacancy"}, "method": {"name": "DD-RSH-CAM supercell at one k-point, with the atoms held where r²SCAN+rVV10 left them after a search in PBEsol, and corrected for its size", "program": "VASP 6.6.1, with our DFT code for the band gap and the permittivities, and pydefect 0.10.1 for the correction", "known_error": "Seven anion vacancies' levels were 0.2 eV from measured ones on average."}, "notes": ["Charges from +2 to 0 were calculated, in a supercell of 48 atoms whose images lie 10.9 Å apart. There, at one mean-value k-point, away from Γ, VASP relaxed seven defect structures with PBEsol, and then, with r²SCAN+rVV10, the best at each charge that the defect held. A relaxation stops, often at its first step in the second functional, once it is predicted to gain under 4 meV more in the first or 8 meV in the second, and that gain is counted. One that runs out of steps may have up to 50 meV left. The size correction (after Kumagai and Oba) uses a static permittivity of 9.1 to 9.6 by axis.", "The remaining notes are on the crystal's structure and ground state.", "The gap in r²SCAN+rVV10 is typically 20 to 30% too narrow, by our tests."], "caution": "Some of these results are doubtful; see the notes after them.", "structure": {"cell": {"a": 4.227, "c": 6.896}, "sites": [["Cd", "1a", 0, 0, 0], ["Cd", "1b", "1/3", "2/3", 0.4787], ["Se", "1a", 0, 0, 0.6162], ["S", "1b", "1/3", "2/3", 0.111]], "relaxed_in": "r²SCAN+rVV10", "starting_structure": "a calculated one from the Materials Project"}, "values": {"host_band_gap_eV": 2.26, "stable_charges": [2, 0], "further_charges_may_be_stable": true, "transition_levels": [{"charges": "+2/0", "above_valence_band_eV": 1.44, "below_conduction_band_eV": 0.81}]}, "ground_state": {"method": "r²SCAN+rVV10", "program": "our DFT code", "energy_above_hull_meV_per_atom": 7, "magnetic_order": "none"}, "notes_on_the_results": {"notes": ["VASP then ran DD-RSH-CAM on three of the defect's structures and on the perfect cell, with the atoms held. Those are the states that were stable in r²SCAN or might become so, and the hybrid hasn't tested any other charge. The valence-band top is the perfect cell's highest level, moved by r²SCAN's step from its k-point to the true top, and the gap of 2.3 eV is DD-RSH-CAM's by our DFT code. DD-RSH-CAM's share of exact exchange falls from 100% at short range to 17% at long range, which is the inverse of the crystal's electronic permittivity, and is half way between at 0.4 Å.", "As the Fermi level rises through the gap, the defect's charge goes from +2 to 0. (+2/0) lies 1.44 eV above the valence-band top and 0.81 eV below the conduction-band bottom. It takes more than one electron at once (negative U), and there the charge +1 lies 0.47 eV higher. No negative state was found to be stable in the gap.", "Counting from the valence-band top, the study from r²SCAN+rVV10's energies, in HSE06's gap of 1.7 eV, has (+2/0) at 0.85 eV. That puts (+2/0) 0.89 eV below HSE06's conduction-band bottom.", "At a charge of +2, its 4 nearest Cd (at first 2.55 Å away) move about 0.7 Å outwards. At a charge of 0, its 4 nearest Cd (at first 2.55 Å away) move by up to 0.7 Å outwards and 0.7 Å inwards.", "No run was made at a negative charge, since the search stops where PBEsol shows no level of the defect's own for more electrons, so such a state isn't ruled out."]}, "run_times": {"this_property": ["Our DFT code, r²SCAN DFPT permittivity and Born charges with their ground state (4 atoms, 243 k-points, further k-points of its own for the field's response): 76 s on 4 vCPUs (AMD EPYC).", "Our DFT code, RPA@r²SCAN dielectric matrix at one q-point with its ground state (4 atoms, 9 k-points, 958 empty bands, 150 eV screening cutoff): 16 s on 16 vCPUs (AMD EPYC).", "Our DFT code, DD-RSH-CAM single point (4 atoms, 196 k-points): 30 s on 16 vCPUs (AMD EPYC).", "Our DFT code, r²SCAN single point, 2 runs (4 atoms): 7 s (144 k-points) and 11 s (450 k-points) on 4 vCPUs (AMD EPYC).", "Our DFT code, r²SCAN single point with band energies, 3 runs (4 atoms): from 7 s (144 k-points, bands at 3 k-points) to 11 s (240 k-points, bands at 4 k-points) on 4 vCPUs (AMD EPYC), summing to 28 s.", "Our DFT code, HSE06 single point (4 atoms, 196 k-points): 14 s on 16 vCPUs (AMD EPYC).", "Our DFT code, r²SCAN DFPT Γ-point phonons, permittivity and Born charges with their ground state (4 atoms, 243 k-points, further k-points of its own for the field's response): 39 s on 16 vCPUs (AMD EPYC).", "pydefect, finite-size charge corrections, 8 runs: 2 to 3 s each on 4 vCPUs, summing to 18 s.", "Its runs, timed or not, include those on the perfect crystal, and the semilocal search for the defect's structures."]}}